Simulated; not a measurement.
{"formula": "Ta", "space_group": "P-42_1m", "property": "core-level shift in X-ray photoemission", "of": {"line": "Ta 4f", "reference": "tantalum, in space group 229"}, "method": {"name": "r²SCAN without spin–orbit coupling, with a core electron lifted to the Fermi level on one atom in a supercell of 60 atoms, and the valence electrons relaxed (ΔSCF). Our own script subtracts the reference crystal's result", "program": "VASP 6.6.1", "known_error": "In our tests on 43 lines of metals it missed the measured shifts by 0.3 eV on average, and Pd's and Pt's in intermetallics were about 0.6 too high."}, "notes": ["The sites of Ta are numbered as the structure lists them, and a value without a site is the mean over its atoms.", "A positive shift is a higher binding energy than the reference's. The initial-state part is from the level's depth in the ground state, and the screening part is positive where the hole is screened less well than in the reference. Satellites, vibrations and surfaces are left out.", "The level's depth is from the crystal's own cell, and the screening part from two runs of the supercell with the same settings, with the hole and without. There the hole's atom is a species of its own, and the others may have softer PAW files.", "The reference was calculated at its measured structure."], "structure": {"cell": {"a": 10.212, "c": 5.303}, "sites": [["Ta", "2c", 0, 0.5, 0.2526], ["Ta", "4e", 0.1051, 0.6051, 0.7532], ["Ta", "4e", 0.3187, 0.8187, 0.0003], ["Ta", "4e", 0.3188, 0.8188, 0.4987], ["Ta", "8f", 0.0345, 0.8717, 0.7524], ["Ta", "8f", 0.0674, 0.7607, 0.2523]], "relaxed_in": "r²SCAN", "starting_structure": "a measured one from the Crystallography Open Database"}, "values": {"binding_energy_from_the_fermi_level_eV": 21.91, "binding_energy_shift_eV": 0.31, "initial_state_part_eV": 0.22, "screening_part_eV": 0.09, "binding_energy_from_the_fermi_level_by_site_eV": {"Ta1": 21.61, "Ta2": 22.22, "Ta3": 21.93, "Ta4": 21.91, "Ta5": 21.99, "Ta6": 21.74}, "binding_energy_shift_by_site_eV": {"Ta1": 0.01, "Ta2": 0.62, "Ta3": 0.32, "Ta4": 0.31, "Ta5": 0.39, "Ta6": 0.14}, "initial_state_part_by_site_eV": {"Ta1": -0.13, "Ta2": 0.54, "Ta3": 0.21, "Ta4": 0.21, "Ta5": 0.32, "Ta6": 0.05}, "screening_part_by_site_eV": {"Ta1": 0.14, "Ta2": 0.08, "Ta3": 0.11, "Ta4": 0.1, "Ta5": 0.07, "Ta6": 0.09}, "counted_from": "the Fermi level", "reference_counted_from": "the Fermi level"}, "ground_state": {"method": "r²SCAN", "program": "our DFT code", "energy_above_hull_meV_per_atom": 0, "magnetic_order": "none"}, "notes_on_the_results": {"notes": ["The remaining notes are on the crystal's structure and ground state.", "The crystal's structure is within 0.1 Å of space group P4_2/mnm."]}, "run_times": {"this_property": ["VASP, r²SCAN ground state with its core levels, 2 runs: 19 s (1 atom, 23×23×23 k-mesh) and 11 min (30 atoms, 160 k-points) on 16 vCPUs (AMD EPYC).", "VASP, r²SCAN ΔSCF core-level binding energy from a ground state and a core-hole run, 7 runs: from 5.0 min (27 atoms, 4×4×4 k-mesh) to 42 min (60 atoms, 3×3×3 k-mesh) on 16 vCPUs, summing to 2.7 h.", "Together these used 46 vCPU-hours.", "Its runs, timed or not, include those on its reference."]}}